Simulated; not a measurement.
{"fragment": "Al(CH3CH(CH2)CH3)2Br", "formula": "AlC8H18Br", "abbreviations": {"CH3CH(CH2)CH3": "isobutyl, C4H9"}, "face": "Al₃Ti(110)", "about": "Part of a network of reactions for the thermal atomic layer deposition of Al3Ti on itself. The slab was cut from the crystal at rev-vdW-DF2's lattice (a = 3.833, c = 8.610 Å), and is 8.1 Å thick, with its lowest 57% of atoms held and Al outermost. In rev-vdW-DF2 it had the lowest surface energy of 23 endings of 9 low-index faces that aren't polar, each in its smallest cell, at chemical potentials midway between those of the film's equilibria with its two neighbouring solids. In rev-vdW-DF2's tests of this slab with Cl, CO and an adatom, a finer k-mesh than the energies' moved an energy of adsorption by up to 0.03 eV (1.9%), a wider cell (where the site was the same) by 0.007 eV (0.5%), and more held layers by 0.07 eV (4.5%), where the percentages are of those energies' mean size.", "method": "Plane-wave PAW DFT. rev-vdW-DF2 made the structures and vibrations, from starts that learned potentials proposed, and r²SCAN+rVV10, optB88-vdW and RPBE are single points on those structures. optB88-vdW is close kin to rev-vdW-DF2, so their agreement shows little, and RPBE has no dispersion, so it binds large fragments too weakly. A star marks what is adsorbed. Each fragment is alone in its cell on a clean face, where a film that grows is crowded and rough. Energies are electronic, with no zero-point energy unless they say so. The slab is Al88Ti24, with its lowest 64 atoms held, in a cell of 1.87 nm² by 27.5 Å, with a dipole correction. Its k-mesh is 2×2 shifted for structures and 2×2 shifted for energies, which are extrapolated from a Gaussian smearing of 0.2 eV. Each energy had a search for lower electronic states. rev-vdW-DF2's also tested for a magnet, and the other methods have spin only where it found one. Free molecules and solids were relaxed in rev-vdW-DF2 too, in cells and meshes of their own, and each method has one cutoff for them and the slab. Atoms count as bonded within 1.22 times the sum of their covalent radii plus 0.1 Å, and hollows of different stacking aren't told apart. Wavenumbers are with the slab held still, so by the reduced mass the stretch of a bond to one of its atoms is too low, by up to about half where that atom is much the lighter.", "search": "The learned potential PET-MAD relaxed 112 starts, which were made by docking it at random sites. It then tried 96 changes to the lowest. Another learned potential relaxed 144 more starts. DFT relaxed 5 of the proposed structures. Its state came from none of those searches' starts, but from a second search or a saddle's descent.", "known_errors": ["Against 9 binding energies of H, O and small molecules on Ru, Rh and Ir, derived from measurements, the mean absolute error was 0.33 eV (29% of the mean size) in rev-vdW-DF2, 0.49 (43%) in r²SCAN+rVV10, 0.33 (29%) in optB88-vdW and 0.29 (25%) in RPBE. In rev-vdW-DF2, all of them were too strong. RPBE's error is mostly that of NH₃ and two alkanes, which it binds too weakly or not at all. In rev-vdW-DF2, 7 differences between them of over 0.2 eV (0.61 on average) were 25% off, and 100% had the right sign. So rev-vdW-DF2 missed our pass mark (0.2 eV and 25%, with differences under 50% off and 85% right in sign). Trends between faces are barely tested. No measured case had a halogen, a precursor or a large ligand, or was on Mo or a compound.", "In all 26 whole reactions that were checked against tabulated enthalpies (of metal halides, carbonyls and RuO₄), all four methods put the way from the gaseous precursor to the film too far uphill, by a mean 1.6 to 1.9 eV a molecule (47% to 57% of the mean size). Their spread doesn't show this error, and how it's shared among the steps is unknown.", "A random 75 early fragments were searched again, about three times as hard and from another seed. In rev-vdW-DF2 that found a state over 0.1 eV lower (3% of a mean formation energy) in 6 of them, by at most 0.8 eV. The larger ones among them had had about 50 to 65 starts on PET-MAD, where later ones have 112."], "first_starts_that_became_something_else_on_PET-MAD": {"Al(CH3CH(CH2)CH3)Br* + CH3CH(CH2)CH3*": 20, "Al(CH3CH(CH2)CH3)* + CH3CH(CH2)CH3* + Br*": 4, "Al(CH3CH(CH2)CH3)2* + Br*": 3}, "adsorption_energy_eV": {"reaction": "Al(CH3CH(CH2)CH3)2Br(g) → Al(CH3CH(CH2)CH3)2Br*", "rev-vdW-DF2": -1.41, "r²SCAN+rVV10": -1.53, "optB88-vdW": -1.44, "RPBE": 0.0, "range": "1.53 eV, 140% of their mean size (0.12 eV without RPBE)", "signs": "too near zero to tell"}, "formation_energy_eV": {"reaction": "Al(solid) + HBr(g) + 8 CH4(g) → Al(CH3CH(CH2)CH3)2Br* + 7.5 H2(g)", "rev-vdW-DF2": 2.59, "r²SCAN+rVV10": 3.07, "optB88-vdW": 2.34, "RPBE": 5.24, "range": "2.90 eV, 88% of their mean size (0.73 eV without RPBE)", "signs": "agree"}, "desorption": {"about": "Whole, by detailed balance with an ideal gas, assuming that every collision sticks with no barrier, on 15 sites a nm². It may react sooner. The adsorbate's atoms vibrate harmonically on a rigid slab, with imaginary modes and those under 50 cm⁻¹ raised to that, which understates the entropy of what is loosely bound.", "°C": [200, 300, 400], "rev-vdW-DF2_zero_point_change_on_adsorbing_eV": -0.0, "free_energy_of_adsorption_at_10_Pa_eV": {"rev-vdW-DF2": [0.08, 0.38, 0.68], "r²SCAN+rVV10": [-0.04, 0.26, 0.56], "optB88-vdW": [0.05, 0.36, 0.66]}, "log10_rate_constant_per_s": {"rev-vdW-DF2": [4.6, 7.0, 8.7], "r²SCAN+rVV10": [3.3, 6.0, 7.9], "optB88-vdW": [4.3, 6.8, 8.6], "range": [1.3, 1.0, 0.8]}, "unbound_at_this_structure_or_too_weakly_bound_for_a_rate_in": ["RPBE"]}, "in_rev-vdW-DF2": {"bonded": "Al to 3 Al and 1 Ti; Br to 1 Al; C to 1 Al", "bonds_to_the_slab_Å": {"Al1–Al(s)": [2.67, 2.94, 3.08], "Al1–Ti(s)": [2.86], "Br2–Al(s)": [2.53], "C3–Al(s)": [2.3]}, "own_bonds_Å": {"Al1–Br2": 2.64, "Al1–C3": 2.2, "C3–C6": 1.55, "C6–C8": 1.53, "C6–C12": 1.53, "Al1–C16": 2.01, "C16–C19": 1.54, "C19–C21": 1.53, "C19–C25": 1.53}, "bader_charge_e": -0.93, "bader_charges_e": {"Al1": 1.43, "Br2": -0.81, "C3": -0.82, "C6": 0.09, "C8": 0.01, "C12": 0.02, "C16": -0.66, "C19": 0.09, "C21": 0.03, "C25": 0.02}, "work_function_eV": {"clean": 4.31, "with_it": 4.22}, "d_band_centre_of_the_bonded_atoms_when_clean_eV": 1.23, "largest_move_of_a_slab_atom_Å": 0.16, "wavenumbers_cm-1": "28 34 44 51 60 79 87 97 105 110 131 140 159 179 208 237 244 254 260 288 306 344 372 380 390 420 493 556 601 636 801 814 896 904 920 931 939 941 990 1006 1048 1054 1138 1146 1154 1169 1184 1201 1292 1300 1302 1309 1340 1346 1355 1364 1366 1385 1425 1428 1435 1436 1447 1448 1450 1452 2782 2867 2888 2898 2912 2912 2914 2918 2925 2928 2965 2969 2985 2989 2992 2994 3000 3001", "structure_Å": "Al1 0.00 0.00 1.58; Br2 -2.39 -0.50 2.57; C3 0.34 2.00 2.42; H4 0.70 2.99 2.05; H5 1.29 1.57 2.79; C6 -0.56 2.33 3.63; H7 -0.90 1.38 4.08; C8 -1.81 3.11 3.23; H9 -2.46 3.31 4.10; H10 -1.53 4.09 2.81; H11 -2.41 2.57 2.48; C12 0.23 3.10 4.69; H13 -0.39 3.30 5.58; H14 1.12 2.53 5.02; H15 0.58 4.06 4.29; C16 0.98 -1.27 2.79; H17 1.72 -1.82 2.17; H18 0.20 -2.01 3.05; C19 1.68 -0.79 4.08; H20 1.08 0.01 4.55; C21 1.78 -1.94 5.09; H22 2.29 -1.62 6.02; H23 2.36 -2.77 4.66; H24 0.79 -2.32 5.36; C25 3.07 -0.23 3.79; H26 3.06 0.58 3.04; H27 3.72 -1.03 3.38; H28 3.55 0.15 4.70; Ti(s) -0.08 -0.26 -1.27; Al(s) 2.35 0.56 -0.10; Al(s) -2.49 -1.06 0.11; Al(s) 0.13 2.26 0.15"}, "doubts": ["Some of these results are doubtful; see the notes after them."], "notes_on_the_results": {"doubts": ["In DFT 4 of its 5 starts didn't stay whole, and the lowest of those became Al(CH3CH(CH2)CH3)Br* + CH3CH(CH2)CH3*, so this minimum may be a high and short-lived one, whose energy is no guide to how strongly the face binds it."]}, "run_times": ["a search for a fragment's poses with the learned potential PET-MAD (140 atoms): 999 s on 16 vCPUs (AMD EPYC).", "relaxations with a learned potential, and not DFT (140 atoms): 39 s on one shared H100.", "rev-vdW-DF2 relaxation of a slab, 6 runs (112 to 140 atoms): 39 to 1,183 s each on 16 vCPUs (AMD EPYC, Intel Xeon).", "rev-vdW-DF2 single point on a slab, with a search for lower electronic states, 3 runs (112 to 140 atoms): 21 to 543 s each on 16 vCPUs (AMD EPYC).", "r²SCAN+rVV10 single point on a slab, with a search for lower electronic states, 2 runs (112 to 140 atoms): 121 to 315 s each on 16 vCPUs (AMD EPYC, Intel Xeon).", "optB88-vdW single point on a slab, with a search for lower electronic states, 2 runs (112 to 140 atoms): 41 to 78 s each on 16 vCPUs (AMD EPYC, Intel Xeon).", "RPBE single point on a slab, with a search for lower electronic states, 2 runs (112 to 140 atoms): 27 to 37 s each on 16 vCPUs (AMD EPYC).", "rev-vdW-DF2 force constants of an adsorbate by finite differences in the DFT code, 5 runs (140 atoms): 653 to 1,759 s each on 16 vCPUs (AMD EPYC, Intel Xeon)."]}